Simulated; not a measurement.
{"subject": "Segregation of B as an interstitial to the coincidence interface of Al-terminated θ-CuAl2(001) with N-terminated WC-type TaN(0001)", "series": ["Guests as interstitials at the coincidence interface of Al-terminated θ-CuAl2(001) with N-terminated WC-type TaN(0001), in which the guest changes", "B as an interstitial at the interfaces of CuAl2 (θ phase), in which the other material or the faces that meet changes"], "method": "Plane-wave PAW r²SCAN, at a cutoff of 510 eV, with no spin–orbit coupling, zero-point energy or entropy. The periodic cell has 210 sites and one guest for every 1.08 nm² of the interface, 8.5 Å from its images. Its size is fixed, and its second interface, whose atoms are held, is 13.8 Å away across the CuAl2. The learned potential PET-MAD proposed forms at the interface from 66 starts. r²SCAN relaxed 8 of those forms, mostly the likeliest to be lowest. The perfect crystal, in a cell of 96 sites, was searched likewise. The potential also started the guest on the host's sites, with that atom pushed into a hole or onto the face, and in further holes. Forms that DFT found lower from those are included. Throughout, the perfect crystal included, the guest is an added atom. It may prefer another sort of site, which isn't compared here. A guest beside a vacancy wasn't tried, and a large one may lie lower there. Nor was it tried on the sites of the TaN or inside that, where it may lie lower. Relaxations ran to 0.015 eV/Å, looser than the program's default, on 4 k-points with a Gaussian smearing of 0.25 eV. Each energy is a single point on 24 k-points, at a smearing of 0.15 eV, with a search for lower electronic states, extrapolated to no smearing. In those the program solves a few k-points and interpolates to the rest, which isn't its default, and the search's trials take a coarser mesh. The other cells' meshes are about as dense. The other methods are such single points on r²SCAN's lowest structures, scaled to their own volume of CuAl2: PBEsol (480 eV, lengths × 1.0011) and RPBE (480 eV, lengths × 1.0199). Neighbours are an element's atoms up to 1.25 times as far as its nearest. A Bader charge is left out where the program warned that the basins are ill-defined. A segregation energy is a form's energy less that of the guest's lowest form in the perfect crystal, so a negative one means that the interface binds it. Whether the guest would dissolve or precipitate isn't tested.", "known_errors": "In our tests on 6 cases at interfaces, twice the area moved the lowest segregation energy by 0.04 eV on average (8% of the mean size, and at most 0.11 eV), and the change in the work of separation by 0.07 eV on average (8% of the mean size, and at most 0.18 eV). Harder searches on other potentials found a form over 0.05 eV lower, in the bulk or at the interface, in none of 20 random cases, and on the faces in 4 of 20. None of those tests had a compound wire or SiO2. An added guest in a conducting compound has many forms. ", "lab_check": "Too few measurements could be compared to pass or fail our segregation energies at interfaces. Against the only one, a loosely measured enthalpy at Al's interface with Al₂O₃, r²SCAN bound the guest too weakly, by 57% of the measured size.", "clean_interface": {"method": "r²SCAN", "surface_cells_of_wire_and_partner": [3, 15], "angle_between_their_shortest_lattice_vectors_deg": 15.0, "wire_strain_percent": 0, "partner_principal_strains_percent": [0.1, -3.7], "wire_thickness_A": 13.8, "partner_thickness_A": 9.8, "wire_atoms_in_a_full_layer": 18, "wire_atoms_added_at_the_interface": 15, "wires_outer_layers": [{"atoms": 14, "spacing_from_the_partners_first_layer_A": 1.09}], "pairs_across_the_interface": {"Al-N": {"shortest_A": 1.87, "within_2.3_A": {"pairs_per_nm2": 38.9, "mean_A": 1.99}}, "Al-Ta": {"shortest_A": 2.94, "within_3.49_A": {"pairs_per_nm2": 38.9, "mean_A": 3.05}}, "Cu-N": {"shortest_A": 3.08}}, "work_of_separation_J_m2": 5.45, "parted_face": "The faces keep the interface's own arrangement or number of atoms, so they aren't both perfect.", "work_of_parting_one_layer_within_the_wire_J_m2": 2.54, "found_by": "learned potentials' searches over translations and the number of the wire's formula units, with the lowest forms relaxed in r²SCAN. The orientation and termination were chosen, and the interface was kept sharp.", "antisites": "The clean interface already has Cu on or near sites of the crystal's Al (2.6 to 3.2 Å from the plane) and Al on a site of the crystal's Cu (3.6 Å from the plane). Sites here are named by their atoms in the clean cell. So a guest or vacancy in such an atom's place is really on the other sublattice, and its binding includes that antisite's removal, while the other element in its place restores the crystal's order."}, "in_the_perfect_crystal": [{"form": "interstitial", "r²SCAN": {"nearest_site_of_the_clean_cell_A": 1.43, "guest_to_neighbours_A": {"Al": [2.01, 2.11, 2.11, 2.31, 2.38], "Cu": [2.34, 2.34]}, "guest_Voronoi_volume_A3": 10.2, "largest_move_of_the_host_A": 0.59, "guest_Bader_charge_e": -2.77}}, {"form": "interstitial", "r²SCAN": {"nearest_site_of_the_clean_cell_A": 1.49, "guest_to_neighbours_A": {"Al": [2.07, 2.12, 2.12, 2.44, 2.44], "Cu": [2.44, 2.44, 2.45, 2.45]}, "guest_Voronoi_volume_A3": 9.8, "largest_move_of_the_host_A": 0.58, "guest_Bader_charge_e": -2.59, "above_the_lowest_eV": 0.23}}], "at_the_interface": [{"form": "interstitial, with an atom or more of the host on another's site, 4.1 Å from the plane", "such_places_per_nm2": 0.93, "r²SCAN": {"site_without_the_guest": {"neighbours": "2 Cu at a mean 2.60 Å and 11 Al at a mean 2.98 Å", "Voronoi_volume_A3": 16.8}, "guest_to_the_pushed_atom_A": 2.4, "guest_off_that_site_A": 1.56, "guest_to_neighbours_A": {"Cu": [2.07, 2.11, 2.28], "Al": [2.24, 2.32, 2.4, 2.49, 2.72]}, "guest_Voronoi_volume_A3": 10.5, "largest_move_of_the_host_but_for_the_pushed_atom_A": 2.83, "segregation_energy_eV": -0.61}}, {"form": "interstitial, 2.5 Å from the plane", "such_places_per_nm2": 0.93, "r²SCAN": {"nearest_site_of_the_clean_cell_A": 1.69, "guest_to_neighbours_A": {"Al": [2.12, 2.16, 2.16, 2.25, 2.52]}, "guest_Voronoi_volume_A3": 12.3, "largest_move_of_the_host_A": 0.57, "segregation_energy_eV": -0.43}}, {"form": "interstitial, 2.0 Å from the plane", "such_places_per_nm2": 0.93, "r²SCAN": {"nearest_site_of_the_clean_cell_A": 1.72, "guest_to_neighbours_A": {"Cu": [2.02, 2.09], "Al": [2.11, 2.14, 2.24, 2.46, 2.54]}, "guest_Voronoi_volume_A3": 9.7, "largest_move_of_the_host_A": 0.98, "guest_Bader_charge_e": -2.44, "segregation_energy_eV": -0.32}}, {"form": "interstitial, 2.0 Å from the plane", "such_places_per_nm2": 0.93, "r²SCAN": {"nearest_site_of_the_clean_cell_A": 1.61, "guest_to_neighbours_A": {"Cu": [2.03, 2.04, 2.05], "Al": [2.08, 2.33, 2.4, 2.49]}, "guest_Voronoi_volume_A3": 9.7, "largest_move_of_the_host_A": 1.02, "guest_Bader_charge_e": -1.73, "segregation_energy_eV": -0.26}}, {"form": "interstitial, 2.2 Å from the plane", "such_places_per_nm2": 0.93, "r²SCAN": {"nearest_site_of_the_clean_cell_A": 0.94, "guest_to_neighbours_A": {"Al": [2.02, 2.18, 2.21, 2.28, 2.44], "Cu": [2.04]}, "guest_Voronoi_volume_A3": 10.9, "largest_move_of_the_host_A": 1.14, "guest_Bader_charge_e": -2.87, "segregation_energy_eV": -0.2}}, {"form": "interstitial, 2.2 Å from the plane", "such_places_per_nm2": 0.93, "r²SCAN": {"nearest_site_of_the_clean_cell_A": 0.88, "guest_to_neighbours_A": {"Cu": [2.02, 2.14], "Al": [2.03, 2.18, 2.29, 2.38]}, "guest_Voronoi_volume_A3": 10.6, "largest_move_of_the_host_A": 1.16, "guest_Bader_charge_e": -2.47, "segregation_energy_eV": -0.18}}], "lowest_form": {"segregation_energy_eV": {"r²SCAN": -0.61, "PBEsol": -0.69, "RPBE": -0.5}, "agreement": "The methods agree on the sign. In r²SCAN, PBEsol and RPBE the interface binds the guest. They span 0.19 eV, or 28% of the largest."}, "cohesion": {"method": "The cell is parted between its two materials by 13 Å of vacuum, with a dipole correction, and relaxed. The change in the work of separation is the guest's energy on the faces less that in its lowest form at the interface (Rice and Wang's measure), so a positive one strengthens it and a negative one embrittles it. This is ideal brittle parting, with no plasticity, and it matters only as far as the guest gathers there. r²SCAN relaxed 7 of the potential's forms on the faces. The two materials stay joined at the cell's second interface.", "lab_check": "This sort missed its lab check, of the sign of a guest's effect on adhesion. With the guest in the lowest form that counted on either face, r²SCAN (in some cases r²SCAN+rVV10) had the right sign in 12 of 13 cases where it lowers a measured adhesion, and in 6 of 11 where it raises one (3 of 11 before we found values on oxides' faces unsound, and stopped counting them). With the guest kept on the wire's face those were 9 of 13 and 9 of 11. Most of the measurements are loose, and a bare face can be far more reactive than a real one.", "doubts": ["Some of these results are doubtful; see the notes after them."], "with_the_guest_on_the_face_of_the_wire": {"form": "added, 2.6 Å beneath the outermost plane of the face of CuAl2", "r²SCAN": {"guest_to_neighbours_A": {"Al": [2.15, 2.16, 2.17, 2.22, 2.28, 2.29]}, "guest_Voronoi_volume_A3": 11.1, "largest_move_of_the_host_A": 0.95, "change_in_work_function_eV": -0.06, "segregation_energy_eV": -0.91}, "change_in_work_of_separation_eV_per_guest": {"r²SCAN": -0.3, "PBEsol": -0.09, "RPBE": -0.19}, "at_this_coverage": {"r²SCAN": {"J_m2": -0.04, "percent_of_the_clean_work": -0.8}}, "agreement": "The methods agree on the sign. In r²SCAN, PBEsol and RPBE it lowers the work of this parting, which isn't the easiest. They span 0.21 eV, or 70% of the largest."}, "with_the_guest_on_the_face_of_the_other_material": {"form": "added, 0.5 Å beyond the outermost plane of the face of TaN", "r²SCAN": {"guest_to_neighbours_A": {"N": [1.47, 1.48, 1.49]}, "largest_move_of_the_host_A": 0.33, "guest_Bader_charge_e": 2.19, "change_in_work_function_eV": -0.23, "segregation_energy_eV": -2.97}, "change_in_work_of_separation_eV_per_guest": {"r²SCAN": -2.35, "PBEsol": -2.3, "RPBE": -1.92}, "at_this_coverage": {"r²SCAN": {"J_m2": -0.35, "percent_of_the_clean_work": -6.4}}, "agreement": "The methods agree on the sign. In r²SCAN, PBEsol and RPBE it lowers the work of separation of the interface. They span 0.43 eV, or 18% of the largest."}, "notes_on_the_results": {"doubts": ["A form that counts on the faces moves three or more of the host's atoms by over 0.6 Å in this narrow cell, so its energy may depend on the coverage. ", "The clean CuAl2 parts more easily within itself, so this isn't where the joint would break, and its own atoms may also gain by staying on the other face.", "So its faces are metastable, and the value of a guest that disturbs them is unsure by up to about 1.4 eV."]}}, "structure": {"about": "The lowest form at the interface, relaxed in r²SCAN, in Å, from the guest outwards. The interface is normal to z.", "cell": [[6.001, 6.001, 0.0], [-12.001, 6.001, 0.0], [1.585, -1.301, 23.64]], "atoms": "B 0.00 0.00 0.00; Cu -0.70 -1.12 1.60; Cu -0.09 -0.39 -2.07; Al 2.00 0.60 -0.81; Cu 1.31 0.97 1.59; Al -1.14 1.65 -1.17; Al -1.09 1.60 1.42; Al -1.98 -1.34 -0.72; Al 0.82 -2.40 -0.97; Al 2.02 -1.40 1.36; Al 0.93 3.45 -0.84; Al -3.47 -0.21 1.38; Al 0.86 1.73 -3.20; Al 0.94 -0.60 3.60; Al 0.06 -3.67 1.29; Cu -3.08 2.40 0.29; Cu 0.79 3.58 1.66; Al -1.86 0.21 3.60; Al -2.19 0.50 -3.41; Al 3.80 -1.40 -0.87; Al -1.07 -2.41 -3.21; Al 1.80 -1.52 -3.45; Al -4.01 0.48 -1.10; Cu 3.93 0.40 1.45; Al 0.23 2.18 3.63; Cu 2.93 2.63 -1.94; Cu 2.71 -3.44 0.30; Al 3.18 2.85 1.19; Al -1.05 -2.58 3.56; Cu -0.16 -0.30 -4.60; Cu -3.19 2.54 -2.19; N -0.20 0.58 4.69; Al 2.98 1.38 3.54; Al 3.75 0.45 -3.13; Al -1.13 3.52 -3.22; Cu 2.81 -3.44 -2.15; Cu -1.90 4.26 1.64; Al -2.26 4.53 -0.88; Al 4.86 1.56 -0.89; N 0.59 -2.22 4.65; Al 1.80 -3.42 3.50; Al -2.57 2.93 3.61; N 2.59 -0.22 4.65; N -2.22 -1.41 4.66; Al 3.78 -1.38 3.55; Al -4.10 -1.45 -3.30; Al 0.85 -4.44 -3.27; Al -3.86 -1.76 3.62; Al 4.85 -2.52 1.40; N 1.82 2.57 4.69; Al 2.12 0.52 -5.28; Cu -5.36 1.75 0.97; N -2.94 1.40 4.71; Cu 1.78 -5.34 1.61; N -0.98 3.37 4.71; Cu 2.94 2.63 -4.44; Cu 5.92 -0.45 0.32; Al -0.87 2.02 -5.61; Al -6.10 -0.51 0.53; Cu -3.15 2.63 -4.58; Al -4.35 4.18 1.43; Cu 5.85 -0.44 -2.11; Ta -0.61 -1.01 6.13; Al -5.21 3.46 -0.99; Al -2.11 -1.47 -5.81; Al -5.26 1.56 -3.21; Ta 1.40 0.98 6.14; Al 4.91 -2.56 -3.17; N 3.37 -3.01 4.63; Cu -6.14 -0.50 -2.01; Cu 2.89 -3.62 -4.56; Ta -1.39 1.79 6.16; Ta 2.19 -1.82 6.11; N 4.60 1.80 4.62; Al 3.83 -1.51 -5.37; Al -4.13 0.52 -5.37; Al 5.81 0.61 3.48; Al 0.58 -1.44 -6.63; N -5.03 -0.67 4.73; N 1.40 -5.02 4.66; Al -4.11 4.59 -3.29; Ta -3.42 -0.19 6.10; N 5.41 -0.98 4.61; Ta 0.20 -3.81 6.11; Ta 0.60 3.78 6.16; Al 4.66 -4.19 3.66; Ta -2.60 -3.01 6.13; N -3.78 4.18 4.68; Al 1.29 3.64 -6.25; Ta 4.20 0.20 6.11; Al -7.21 1.59 -0.91; Cu 5.91 -0.52 -4.50; Cu 0.95 1.22 -7.30; Al 5.05 1.68 -5.24; Al -6.51 -1.06 3.57; N -0.20 0.59 7.57; Cu -1.30 0.32 -7.48; Cu -6.17 -0.61 -4.53; Al -2.32 4.73 -5.65; Ta -4.20 2.57 6.11; N -5.86 2.24 4.74; Al 6.58 -2.28 3.68; N 0.59 -2.21 7.55; Al 7.88 0.52 -0.92; Cu -7.78 0.95 1.52; Ta -2.19 4.58 6.15; N 2.60 -0.21 7.55; Cu 2.45 -3.07 -6.97; N -2.21 -1.40 7.56; Cu -3.00 2.42 -7.03; Cu 3.33 2.14 -6.97; N 1.80 2.59 7.57; Ta 2.99 -4.61 6.12; Al 3.09 -0.37 -7.63; N -3.01 1.40 7.57; Cu -0.04 -3.76 -7.36; Ta 4.99 -2.60 6.13; Cu -3.68 -0.33 -7.47; N -1.01 3.40 7.59; Al -4.93 3.80 -5.99; Ta -6.18 0.59 6.11; Al -8.18 0.44 -3.20; N 3.39 -3.01 7.56; Cu 5.58 -0.28 -6.94; Al -6.97 1.57 -5.44; N 4.60 1.80 7.55; N -7.77 0.16 4.67; Ta -0.61 -1.01 9.01; N -5.01 -0.60 7.57; N 1.40 -5.01 7.55; Ta 1.40 1.00 9.01; Cu -5.38 1.57 -7.33; Al 0.60 -0.48 -9.23; Ta 7.00 -0.60 6.12; Ta -1.41 1.80 9.04; N 5.40 -1.00 7.56; Al 4.87 -2.73 -7.56; Al 8.73 -0.31 3.55; Ta 2.20 -1.81 9.00; N -3.80 4.19 7.57; Al -0.18 2.27 -9.19; Cu -6.42 -0.59 -7.07; Ta -3.40 -0.20 9.03; Al -2.48 -1.29 -9.32; N -5.81 2.20 7.56; Ta 0.20 -3.81 9.01; Al 7.71 0.69 -6.02; Ta 0.60 3.80 9.04; Al -2.38 4.36 -8.51; Ta -2.60 -3.00 9.03; Ta 4.20 0.20 9.01; Al -3.32 1.58 -9.30; Al 2.90 -2.69 -9.35; Ta -4.20 2.60 9.04; Al 4.15 1.86 -9.33; Ta -2.20 4.60 9.05; N -0.96 -0.90 -10.37; N -0.21 0.60 10.44; N 0.93 1.10 -10.38; Cu -4.87 3.61 -8.56; Cu 4.99 -0.92 -9.18; Ta 3.01 -4.61 9.02; Ta 5.00 -2.60 9.02; N 1.75 -1.64 -10.36; N -1.76 1.91 -10.34; N 0.59 -2.20 10.42; N 2.60 -0.19 10.42; N -2.21 -1.40 10.45; Al -5.43 -0.58 -9.31; N -7.80 0.20 7.57; N 1.81 2.61 10.45; N -3.77 -0.10 -10.29; Ta -6.20 0.60 9.03; N -3.01 1.40 10.48; N -0.20 -3.78 -10.32; N 0.22 3.86 -10.30; N -1.00 3.41 10.47; N 3.80 0.37 -10.41; N 3.10 3.13 -10.30; N 3.39 -3.00 10.43; N 2.64 -4.47 -10.13; Ta 7.00 -0.61 9.02; N 4.60 1.80 10.45; N 4.50 -2.47 -10.38; N -4.53 2.67 -10.35; N -5.01 -0.59 10.47; Al 6.98 1.04 -9.28; N 1.40 -5.00 10.44; N -2.57 4.72 -10.35; N 5.38 -0.99 10.44; Ta 0.60 -0.49 -11.79; Al -7.74 0.97 -8.90; Ta -2.17 0.31 -11.73; Ta -0.20 2.31 -11.77; Ta 2.58 1.52 -11.69; Ta -1.35 -2.51 -11.73; Ta 1.38 -3.29 -11.71; N -6.56 0.66 -10.33; Ta 3.39 -1.25 -11.73; N 6.63 -0.45 -10.35; Ta -2.98 3.12 -11.69; Ta -4.17 -1.72 -11.70; N 4.20 -5.79 10.47; N 6.20 -3.80 10.47; Ta -4.99 1.11 -11.71; Ta -0.99 5.08 -11.69; Ta 5.42 0.68 -11.74; N 8.21 -1.82 10.48; Ta -5.78 3.89 -11.64; Ta -3.76 5.89 -11.66; Ta -7.78 1.91 -11.69"}, "run_times": ["relaxations with the learned potential PET-MAD, which propose the guest's sites, 4 runs (96 to 210 atoms): 154 to 837 s each on 16 vCPUs (AMD EPYC).", "r²SCAN relaxation, 9 runs (96 to 97 atoms): 91 to 408 s each on 8 vCPUs (AMD EPYC, Intel Xeon).", "r²SCAN single point, with a search for lower electronic states, in the DFT code, 3 runs (96 to 97 atoms): 354 to 2,136 s each on 8 vCPUs (AMD EPYC, Intel Xeon).", "PBEsol stresses of the perfect crystal, for its lattice, in the DFT code (6 atoms): 51 s on 16 vCPUs (AMD EPYC).", "PBEsol single point, with a search for lower electronic states, in the DFT code, 2 runs (96 to 97 atoms): 186 to 235 s each on 8 vCPUs (AMD EPYC, Intel Xeon).", "RPBE stresses of the perfect crystal, for its lattice, in the DFT code (6 atoms): 49 s on 16 vCPUs (AMD EPYC).", "RPBE single point, with a search for lower electronic states, in the DFT code, 2 runs (96 to 97 atoms): 235 to 252 s each on 8 vCPUs (AMD EPYC).", "r²SCAN relaxation, 15 runs (210 to 211 atoms): 14 to 37 s each on one H100.", "r²SCAN relaxation, 14 runs (210 to 211 atoms): 403 to 1,495 s each on 16 vCPUs (AMD EPYC, Intel Xeon).", "r²SCAN single point, with a search for lower electronic states, in the DFT code, 5 runs (210 to 211 atoms): 59 to 172 s each on one H100.", "r²SCAN single point, with a search for lower electronic states, in the DFT code, 3 runs (211 atoms): 1,474 to 1,983 s each on 16 vCPUs (AMD EPYC 9755, Intel Xeon, Intel Xeon 6975P-C).", "r²SCAN single point, with a search for lower electronic states, in the DFT code, in which at least one calculation stopped for want of memory, 2 runs: 136 to 198 s each on 16 vCPUs (AMD EPYC).", "r²SCAN single point, with a search for lower electronic states, in the DFT code, 2 runs (211 atoms): 616 to 1,217 s each on 32 vCPUs (Intel Xeon).", "PBEsol single point, with a search for lower electronic states, in the DFT code, 5 runs (210 to 211 atoms): 36 to 71 s each on one H100.", "RPBE single point, with a search for lower electronic states, in the DFT code, 5 runs (210 to 211 atoms): 32 to 84 s each on one H100."]}